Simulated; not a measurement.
{"formula": "LaAg3Ga", "space_group": "Cm", "property": "orbital make-up of the electronic states", "method": {"name": "r²SCAN, with Löwdin's projections of the states", "program": "our DFT code", "known_error": "In our tests on 61 crystals, our DFT code and VASP agreed within 0.05 eV on a centre and 1 point on a share nine times in ten, but another choice of orbitals often changes a share by 10 to 60% of itself, and typically moves a centre by 0.1 eV, or by 0.3 for an early metal's d and 0.7 for a metal's p."}, "notes": ["Our DFT code projects the states on free atoms' orbitals, made orthogonal by Löwdin's method, and our own script averages over energy, so counts and shares are approximate.", "A shell's centre is the mean energy of the middle 80% of its filled states, over all its element's atoms, and its marks are the means around their 10% and 90% points. Its count includes its share of the bonds, so a formally empty shell has one too.", "Energies are from the Fermi level, and states are counted down to −12 eV, or −17 for La 5d, Ga 4s and Ga 4p. A shell may have gaps between its marks, so its centre is a mean and needn't be a level. Weight in a distant band can pull a mark far out, and the centre too.", "Densities of states are of both spins, and are converged to about 5%, except beside narrow peaks and in dips. Those at the Fermi level are averaged over about 0.1 eV, so beside a steep edge they take in its tail.", "The rest of the states lies in shells that aren't named, such as most elements' outer s, or in no orbital, as between the atoms. Most metals' empty p shells aren't projected on, so their neighbours' counts and shares take in part of that weight.", "The d shell of La is wide enough to take in part of the neighbours' states, so its weight in the filled states and at the Fermi level can be too high.", "The f shell of La is empty in the free atom, so its count is mixed in from other states, and its weight in the filled states and at the Fermi level depends much on the projection."], "structure": {"cell": {"a": 7.443, "b": 6.546, "c": 5.327, "beta": 123.72}, "sites": [["La", "2a", 0, 0, 0], ["Ag", "2a", 0.331, 0, 0.7781], ["Ag", "4b", 0.4975, 0.21, 0.481], ["Ga", "2a", 0.7007, 0, 0.2667]], "relaxed_in": "r²SCAN", "starting_structure": "a calculated one from the Alexandria database"}, "values": {"filled_shells": {"La 5d": {"electrons_per_atom": 2.2, "centre_eV": -2.3, "lower_mark_eV": -6.1, "upper_mark_eV": -0.3}, "La 4f": {"electrons_per_atom": 0.1, "centre_eV": -2.0, "lower_mark_eV": -5.5, "upper_mark_eV": -0.2}, "Ag 4d": {"electrons_per_atom": 9.8, "centre_eV": -5.07, "lower_mark_eV": -6.0, "upper_mark_eV": -4.1}, "Ga 4s": {"electrons_per_atom": 1.3, "centre_eV": -6.51, "lower_mark_eV": -8.0, "upper_mark_eV": -2.1}, "Ga 4p": {"electrons_per_atom": 2.6, "centre_eV": -2.32, "lower_mark_eV": -5.5, "upper_mark_eV": -0.4}}, "states_at_the_fermi_level_per_eV_per_atom": 0.42, "mean_states_per_eV_per_atom_in_ranges_from_the_fermi_level": {"−1.5 to 0 eV": 0.43, "−0.3 to 0 eV": 0.44, "0 to 0.3 eV": 0.36, "0 to 1.5 eV": 0.54}, "shares_at_the_fermi_level_percent": {"La 5d": 44, "Ga 4p": 22, "Ag 4d": 6, "La 4f": 4, "Ga 4s": 2, "the rest": 22}, "states_at_the_fermi_level_per_eV_per_atom_of_its_element": {"La 5d": 0.92, "La 4f": 0.093, "Ag 4d": 0.043, "Ga 4s": 0.044, "Ga 4p": 0.46}}, "ground_state": {"method": "r²SCAN", "program": "our DFT code", "energy_above_hull_meV_per_atom": 78, "magnetic_order": "none"}, "notes_on_the_results": {"notes": ["Within 1.5 eV of the Fermi level the density of states, per eV and atom and averaged over about 0.1 eV, is highest (0.92) at the upper end of that range. Within 1.5 eV of the Fermi level it is lowest (0.34) at +0.20 eV."]}, "run_times": {"this_property": ["Our DFT code, r²SCAN single point with density of states (5 atoms, 8×8×8 k-mesh, 15×15×15 k-mesh for the density of states): 43 s on 16 vCPUs (AMD EPYC)."]}}